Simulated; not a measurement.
{"series": "Adatoms at a B step (with a triangular microfacet) of Pt(111)", "what_changes": "the adatom", "about": "These values are gathered from the members' own records, and the series may have further members that aren't given here. A pair of members is compared in the methods that have both. The methods disagree on it if two put it in opposite orders, each by more than any stated margin, and it's otherwise too close to tell if one is within that margin. Signs are counted likewise. A percentage is null where the mean size is within the margin. Agreement between methods doesn't show that they're right.", "quantities": [{"quantity": "barrier for hopping along the step's foot, in eV", "methods_and_checks": ["Plane-wave PAW in the DFT code. Sites and paths were searched on a learned potential that was corrected to each member's first method, and were converged in every semilocal one, while any hybrid's values are single points. The steps lie only four to six rows apart, and wider terraces weren't tried. That, the slab's thinness and its k-mesh can each move a small value by a large part of itself. A barrier for hopping is the highest saddle on the lowest route that was found from the adatom's lowest site to a copy of it, less that site's energy. Against 5 measured barriers along steps, r²SCAN+rVV10's median error is 35% (0.27 eV), and against 10 measured Ehrlich–Schwoebel barriers it is 0.15 eV (120% of their mean size), with 0.68 eV the worst. PBEsol's are 39% and 136%, and RPBE's 30% and 98%. Always guessing the median measured value would err by 18% and 0.05 eV (44%), so both miss our marks. It was noticed afterwards that one measured descent probably counts from a trap at the step's brink. Counted so, r²SCAN+rVV10's median error falls to 0.10 eV (85%), which still misses. Real steps have kinks, at which descent can be easier."], "members": [{"member": "Mg", "note": "Its own record lists a doubt.", "PBEsol": 0.237, "r²SCAN+rVV10": 0.231, "RPBE": 0.21}, {"member": "Al", "note": "Its own record lists a doubt.", "PBEsol": 0.266, "r²SCAN+rVV10": 0.239, "RPBE": 0.209}, {"member": "Ti", "note": "Its own record lists a doubt, and the adatom is only metastable on the surface.", "PBEsol": 0.378, "r²SCAN+rVV10": 0.419, "RPBE": 0.307}, {"member": "Cr", "note": "Its own record lists a doubt.", "RPBE": 0.329}, {"member": "Mn", "note": "Its own record lists a doubt.", "PBEsol": 0.339, "r²SCAN+rVV10": 0.31, "RPBE": 0.263}, {"member": "Fe", "note": "Its own record lists a doubt.", "PBEsol": 0.379, "r²SCAN+rVV10": 0.435, "RPBE": 0.312}, {"member": "Co", "note": "Its own record lists a doubt.", "PBEsol": 0.278, "r²SCAN+rVV10": 0.358, "RPBE": 0.203}, {"member": "Ni", "note": "Its own record lists a doubt.", "PBEsol": 0.388, "RPBE": 0.286}, {"member": "Cu", "note": "Its own record lists a doubt.", "PBEsol": 0.323, "r²SCAN+rVV10": 0.309, "RPBE": 0.238}, {"member": "Zr", "note": "Its own record lists a doubt, and the adatom is only metastable on the surface.", "PBEsol": 0.59, "r²SCAN+rVV10": 0.628, "RPBE": 0.507}, {"member": "Nb", "note": "Its own record lists a doubt, and the adatom is only metastable on the surface.", "PBEsol": 0.667, "r²SCAN+rVV10": 0.635, "RPBE": 0.484}, {"member": "Mo", "note": "Its own record lists a doubt, and the adatom is only metastable on the surface.", "r²SCAN+rVV10": 0.642, "RPBE": 0.499}, {"member": "Ru", "note": "Its own record lists a doubt.", "PBEsol": 0.683, "r²SCAN+rVV10": 0.685, "RPBE": 0.553}, {"member": "Rh", "note": "Its own record lists a doubt.", "PBEsol": 0.579, "r²SCAN+rVV10": 0.48, "RPBE": 0.419}, {"member": "Pd", "note": "Its own record lists a doubt.", "PBEsol": 0.515, "r²SCAN+rVV10": 0.486, "RPBE": 0.377}, {"member": "Ag", "note": "Its own record lists a doubt.", "r²SCAN+rVV10": 0.319, "RPBE": 0.229}, {"member": "In", "note": "Its own record lists a doubt.", "PBEsol": 0.296, "r²SCAN+rVV10": 0.277, "RPBE": 0.188}, {"member": "Sn", "note": "Its own record lists a doubt.", "PBEsol": 0.403, "r²SCAN+rVV10": 0.387, "RPBE": 0.303}, {"member": "Sb", "note": "Its own record lists a doubt.", "PBEsol": 0.6, "r²SCAN+rVV10": 0.601, "RPBE": 0.483}, {"member": "Hf", "note": "Its own record lists a doubt, and the adatom is only metastable on the surface.", "PBEsol": 0.655, "r²SCAN+rVV10": 0.667}, {"member": "Ta", "note": "Its own record lists a doubt, and the adatom is only metastable on the surface.", "r²SCAN+rVV10": 0.608, "RPBE": 0.455}, {"member": "W", "note": "Its own record lists a doubt, and the adatom is only metastable on the surface.", "PBEsol": 0.676, "r²SCAN+rVV10": 0.627}, {"member": "Ir", "note": "Its own record lists a doubt.", "PBEsol": 0.843, "r²SCAN+rVV10": 0.764, "RPBE": 0.675}, {"member": "Pt", "note": "Its own record lists a doubt.", "PBEsol": 0.768, "r²SCAN+rVV10": 0.753, "RPBE": 0.613}, {"member": "Au", "note": "Its own record lists a doubt.", "PBEsol": 0.493, "r²SCAN+rVV10": 0.451, "RPBE": 0.328}, {"member": "Bi", "note": "Its own record lists a doubt.", "PBEsol": 0.595, "r²SCAN+rVV10": 0.593, "RPBE": 0.493}]}, {"quantity": "Ehrlich–Schwoebel barrier, by a hop, in eV", "methods_and_checks": ["Plane-wave PAW in the DFT code. Sites and paths were searched on a learned potential that was corrected to each member's first method, and were converged in every semilocal one, while any hybrid's values are single points. The steps lie only four to six rows apart, and wider terraces weren't tried. That, the slab's thinness and its k-mesh can each move a small value by a large part of itself. An Ehrlich–Schwoebel barrier is the descent's saddle less that of the terrace's hop. Against 5 measured barriers along steps, r²SCAN+rVV10's median error is 35% (0.27 eV), and against 10 measured Ehrlich–Schwoebel barriers it is 0.15 eV (120% of their mean size), with 0.68 eV the worst. PBEsol's are 39% and 136%, and RPBE's 30% and 98%. Always guessing the median measured value would err by 18% and 0.05 eV (44%), so both miss our marks. It was noticed afterwards that one measured descent probably counts from a trap at the step's brink. Counted so, r²SCAN+rVV10's median error falls to 0.10 eV (85%), which still misses. Real steps have kinks, at which descent can be easier."], "members": [{"member": "Mg", "note": "Its own record lists a doubt.", "PBEsol": 0.412, "r²SCAN+rVV10": 0.455}, {"member": "Al", "note": "Its own record lists a doubt.", "PBEsol": 0.191, "r²SCAN+rVV10": 0.208, "RPBE": 0.18}, {"member": "Ti", "note": "Its own record lists a doubt, and the adatom is only metastable on the surface.", "PBEsol": 0.634, "r²SCAN+rVV10": 0.745, "RPBE": 0.658}, {"member": "Cr", "note": "Its own record lists a doubt.", "PBEsol": 0.366, "r²SCAN+rVV10": 0.452, "RPBE": 0.346}, {"member": "Mn", "note": "Its own record lists a doubt.", "PBEsol": 0.386, "r²SCAN+rVV10": 0.387, "RPBE": 0.339}, {"member": "Fe", "note": "Its own record lists a doubt.", "PBEsol": 0.366, "r²SCAN+rVV10": 0.507}, {"member": "Co", "note": "Its own record lists a doubt.", "PBEsol": 0.227, "r²SCAN+rVV10": 0.372}, {"member": "Ni", "note": "Its own record lists a doubt.", "PBEsol": 0.308, "r²SCAN+rVV10": 0.431, "RPBE": 0.286}, {"member": "Cu", "note": "Its own record lists a doubt.", "PBEsol": 0.275, "RPBE": 0.198}, {"member": "Zr", "note": "Its own record lists a doubt, and the adatom is only metastable on the surface.", "PBEsol": 0.821, "r²SCAN+rVV10": 0.925, "RPBE": 0.817}, {"member": "Nb", "note": "Its own record lists a doubt, and the adatom is only metastable on the surface.", "PBEsol": 0.899, "r²SCAN+rVV10": 0.987}, {"member": "Mo", "note": "Its own record lists a doubt, and the adatom is only metastable on the surface.", "PBEsol": 0.657, "RPBE": 0.564}, {"member": "Ru", "note": "Its own record lists a doubt.", "PBEsol": 0.356}, {"member": "Rh", "note": "Its own record lists a doubt.", "PBEsol": 0.291}, {"member": "Pd", "note": "Its own record lists a doubt.", "PBEsol": 0.309, "r²SCAN+rVV10": 0.367}, {"member": "Ag", "note": "Its own record lists a doubt.", "PBEsol": 0.23, "r²SCAN+rVV10": 0.305, "RPBE": 0.149}, {"member": "In", "note": "Its own record lists a doubt.", "PBEsol": 0.159, "r²SCAN+rVV10": 0.217, "RPBE": 0.156}, {"member": "Sn", "note": "Its own record lists a doubt.", "PBEsol": 0.319, "r²SCAN+rVV10": 0.359, "RPBE": 0.311}, {"member": "Sb", "note": "Its own record lists a doubt.", "PBEsol": 0.357, "RPBE": 0.347}, {"member": "Hf", "note": "Its own record lists a doubt, and the adatom is only metastable on the surface.", "r²SCAN+rVV10": 1.083, "RPBE": 0.942}, {"member": "Ta", "note": "Its own record lists a doubt, and the adatom is only metastable on the surface.", "PBEsol": 1.108, "r²SCAN+rVV10": 1.255, "RPBE": 0.892}, {"member": "W", "note": "Its own record lists a doubt, and the adatom is only metastable on the surface.", "PBEsol": 1.038, "r²SCAN+rVV10": 0.892, "RPBE": 0.981}, {"member": "Ir", "note": "Its own record lists a doubt.", "PBEsol": 0.212}, {"member": "Pt", "note": "Its own record lists a doubt.", "RPBE": 0.071}, {"member": "Au", "note": "Its own record lists a doubt.", "PBEsol": -0.016, "r²SCAN+rVV10": 0.034, "RPBE": -0.089}, {"member": "Bi", "note": "Its own record lists a doubt.", "PBEsol": 0.377, "RPBE": 0.348}]}, {"quantity": "Ehrlich–Schwoebel barrier, by exchange, in eV", "methods_and_checks": ["Plane-wave PAW in the DFT code. Sites and paths were searched on a learned potential that was corrected to each member's first method, and were converged in every semilocal one, while any hybrid's values are single points. The steps lie only four to six rows apart, and wider terraces weren't tried. That, the slab's thinness and its k-mesh can each move a small value by a large part of itself. An Ehrlich–Schwoebel barrier is the descent's saddle less that of the terrace's hop. Against 5 measured barriers along steps, r²SCAN+rVV10's median error is 35% (0.27 eV), and against 10 measured Ehrlich–Schwoebel barriers it is 0.15 eV (120% of their mean size), with 0.68 eV the worst. PBEsol's are 39% and 136%, and RPBE's 30% and 98%. Always guessing the median measured value would err by 18% and 0.05 eV (44%), so both miss our marks. It was noticed afterwards that one measured descent probably counts from a trap at the step's brink. Counted so, r²SCAN+rVV10's median error falls to 0.10 eV (85%), which still misses. Real steps have kinks, at which descent can be easier."], "members": [{"member": "Mg", "note": "Its own record lists a doubt.", "PBEsol": 0.781, "r²SCAN+rVV10": 0.697, "RPBE": 0.621}, {"member": "Al", "note": "Its own record lists a doubt.", "PBEsol": 0.177, "r²SCAN+rVV10": 0.122, "RPBE": 0.119}, {"member": "Ti", "note": "Its own record lists a doubt, and the adatom is only metastable on the surface.", "PBEsol": 0.038, "r²SCAN+rVV10": -0.022, "RPBE": 0.016}, {"member": "Cr", "note": "Its own record lists a doubt.", "r²SCAN+rVV10": 0.399, "RPBE": 0.286}, {"member": "Mn", "note": "Its own record lists a doubt.", "PBEsol": 0.474, "r²SCAN+rVV10": 0.51, "RPBE": 0.468}, {"member": "Fe", "note": "Its own record lists a doubt.", "PBEsol": 0.251, "r²SCAN+rVV10": 0.233}, {"member": "Co", "note": "Its own record lists a doubt.", "PBEsol": 0.235, "r²SCAN+rVV10": 0.307}, {"member": "Ni", "note": "Its own record lists a doubt.", "PBEsol": 0.386, "r²SCAN+rVV10": 0.4, "RPBE": 0.406}, {"member": "Cu", "note": "Its own record lists a doubt.", "PBEsol": 0.647, "r²SCAN+rVV10": 0.585, "RPBE": 0.628}, {"member": "Zr", "note": "Its own record lists a doubt, and the adatom is only metastable on the surface.", "PBEsol": 0.303, "r²SCAN+rVV10": 0.353, "RPBE": 0.315}, {"member": "Nb", "note": "Its own record lists a doubt, and the adatom is only metastable on the surface.", "r²SCAN+rVV10": 0.149, "RPBE": 0.139}, {"member": "Mo", "note": "Its own record lists a doubt, and the adatom is only metastable on the surface.", "PBEsol": -0.082, "RPBE": -0.027}, {"member": "Ru", "note": "Its own record lists a doubt.", "PBEsol": -0.036}, {"member": "Rh", "note": "Its own record lists a doubt.", "PBEsol": 0.122}, {"member": "Pd", "note": "Its own record lists a doubt.", "PBEsol": 0.554, "r²SCAN+rVV10": 0.531, "RPBE": 0.56}, {"member": "In", "note": "Its own record lists a doubt.", "PBEsol": 0.768, "r²SCAN+rVV10": 0.722, "RPBE": 0.799}, {"member": "Sn", "note": "Its own record lists a doubt.", "PBEsol": 0.654, "r²SCAN+rVV10": 0.598, "RPBE": 0.619}, {"member": "Sb", "note": "Its own record lists a doubt.", "PBEsol": 0.414, "RPBE": 0.365}, {"member": "Hf", "note": "Its own record lists a doubt, and the adatom is only metastable on the surface.", "PBEsol": 0.257, "r²SCAN+rVV10": 0.314, "RPBE": 0.274}, {"member": "Ta", "note": "Its own record lists a doubt, and the adatom is only metastable on the surface.", "PBEsol": 0.095, "r²SCAN+rVV10": 0.152, "RPBE": 0.129}, {"member": "W", "note": "Its own record lists a doubt, and the adatom is only metastable on the surface.", "PBEsol": -0.073, "RPBE": -0.024}, {"member": "Ir", "note": "Its own record lists a doubt.", "PBEsol": -0.189}, {"member": "Pt", "note": "Its own record lists a doubt.", "PBEsol": 0.199, "RPBE": 0.224}, {"member": "Bi", "note": "Its own record lists a doubt.", "PBEsol": 0.553, "RPBE": 0.49}]}, {"quantity": "energy at the step's foot, from the terrace, in eV", "methods_and_checks": ["Plane-wave PAW in the DFT code. Sites and paths were searched on a learned potential that was corrected to each member's first method, and were converged in every semilocal one, while any hybrid's values are single points. The steps lie only four to six rows apart, and wider terraces weren't tried. That, the slab's thinness and its k-mesh can each move a small value by a large part of itself. It is negative where the step's foot binds the adatom more strongly than the terrace does. It wasn't checked against measurements."], "members": [{"member": "Mg", "note": "Its own record lists a doubt.", "PBEsol": -0.7, "r²SCAN+rVV10": -0.688, "RPBE": -0.613}, {"member": "Al", "note": "Its own record lists a doubt.", "PBEsol": -0.86, "r²SCAN+rVV10": -0.837, "RPBE": -0.703}, {"member": "Ti", "note": "Its own record lists a doubt, and the adatom is only metastable on the surface.", "PBEsol": -0.822, "r²SCAN+rVV10": -0.84, "RPBE": -0.671}, {"member": "Cr", "note": "Its own record lists a doubt.", "PBEsol": -0.806, "r²SCAN+rVV10": -0.729, "RPBE": -0.611}, {"member": "Mn", "note": "Its own record lists a doubt.", "PBEsol": -0.772, "r²SCAN+rVV10": -0.74, "RPBE": -0.59}, {"member": "Fe", "note": "Its own record lists a doubt.", "PBEsol": -0.784, "r²SCAN+rVV10": -0.797, "RPBE": -0.602}, {"member": "Co", "note": "Its own record lists a doubt.", "PBEsol": -0.747, "r²SCAN+rVV10": -0.746, "RPBE": -0.539}, {"member": "Ni", "note": "Its own record lists a doubt.", "PBEsol": -0.724, "r²SCAN+rVV10": -0.628, "RPBE": -0.476}, {"member": "Cu", "note": "Its own record lists a doubt.", "PBEsol": -0.66, "RPBE": -0.462}, {"member": "Zr", "note": "Its own record lists a doubt, and the adatom is only metastable on the surface.", "PBEsol": -1.158, "RPBE": -0.951}, {"member": "Nb", "note": "Its own record lists a doubt, and the adatom is only metastable on the surface.", "PBEsol": -1.268}, {"member": "Mo", "note": "Its own record lists a doubt, and the adatom is only metastable on the surface.", "PBEsol": -1.177}, {"member": "Ru", "note": "Its own record lists a doubt."}, {"member": "Rh", "note": "Its own record lists a doubt.", "PBEsol": -0.932, "RPBE": -0.637}, {"member": "Pd", "note": "Its own record lists a doubt.", "PBEsol": -0.716, "RPBE": -0.452}, {"member": "Ag", "note": "Its own record lists a doubt.", "PBEsol": -0.565, "r²SCAN+rVV10": -0.586}, {"member": "In", "note": "Its own record lists a doubt.", "PBEsol": -0.629, "r²SCAN+rVV10": -0.624}, {"member": "Sn", "note": "Its own record lists a doubt.", "PBEsol": -0.556, "r²SCAN+rVV10": -0.52, "RPBE": -0.33}, {"member": "Sb", "note": "Its own record lists a doubt.", "PBEsol": -0.526, "r²SCAN+rVV10": -0.489, "RPBE": -0.312}, {"member": "Hf", "note": "Its own record lists a doubt, and the adatom is only metastable on the surface.", "PBEsol": -1.233, "RPBE": -1.016}, {"member": "Ta", "note": "Its own record lists a doubt, and the adatom is only metastable on the surface.", "PBEsol": -1.414, "RPBE": -1.151}, {"member": "W", "note": "Its own record lists a doubt, and the adatom is only metastable on the surface.", "PBEsol": -1.39}, {"member": "Ir", "note": "Its own record lists a doubt."}, {"member": "Pt", "note": "Its own record lists a doubt."}, {"member": "Au", "note": "Its own record lists a doubt."}, {"member": "Bi", "note": "Its own record lists a doubt.", "PBEsol": -0.529, "r²SCAN+rVV10": -0.505, "RPBE": -0.324}]}, {"quantity": "adsorption energy at the step's foot, in eV", "methods_and_checks": ["Plane-wave PAW in the DFT code. Sites and paths were searched on a learned potential that was corrected to each member's first method, and were converged in every semilocal one, while any hybrid's values are single points. The steps lie only four to six rows apart, and wider terraces weren't tried. That, the slab's thinness and its k-mesh can each move a small value by a large part of itself. An adsorption energy is from the clean slab and the free atom, and is negative where the atom binds. Against 26 measured adsorption energies of metal atoms, nearly all on metals, r²SCAN+rVV10's median error is 26% (0.53 eV; always guessing the measured median gives 15%), and it binds too strongly in 21. That misses our mark of 10%."], "members": [{"member": "Mg", "note": "Its own record lists a doubt.", "PBEsol": -3.89, "r²SCAN+rVV10": -4.093, "RPBE": -3.174}, {"member": "Al", "note": "Its own record lists a doubt.", "PBEsol": -6.009, "r²SCAN+rVV10": -6.043, "RPBE": -5.083}, {"member": "Ti", "note": "Its own record lists a doubt, and the adatom is only metastable on the surface.", "PBEsol": -8.109, "r²SCAN+rVV10": -7.354, "RPBE": -6.866}, {"member": "Cr", "note": "Its own record lists a doubt.", "PBEsol": -4.593, "r²SCAN+rVV10": -4.334, "RPBE": -3.632}, {"member": "Mn", "note": "Its own record lists a doubt.", "PBEsol": -5.061, "r²SCAN+rVV10": -4.908, "RPBE": -4.018}, {"member": "Fe", "note": "Its own record lists a doubt.", "PBEsol": -5.606, "r²SCAN+rVV10": -5.364, "RPBE": -4.365}, {"member": "Co", "note": "Its own record lists a doubt.", "PBEsol": -5.121, "r²SCAN+rVV10": -4.809, "RPBE": -3.828}, {"member": "Ni", "note": "Its own record lists a doubt.", "PBEsol": -5.02, "r²SCAN+rVV10": -4.723, "RPBE": -3.769}, {"member": "Cu", "note": "Its own record lists a doubt.", "PBEsol": -4.138, "r²SCAN+rVV10": -4.249, "RPBE": -3.111}, {"member": "Zr", "note": "Its own record lists a doubt, and the adatom is only metastable on the surface.", "PBEsol": -9.678, "r²SCAN+rVV10": -9.096, "RPBE": -8.276}, {"member": "Nb", "note": "Its own record lists a doubt, and the adatom is only metastable on the surface.", "PBEsol": -8.81, "r²SCAN+rVV10": -8.066, "RPBE": -7.374}, {"member": "Mo", "note": "Its own record lists a doubt, and the adatom is only metastable on the surface.", "PBEsol": -6.514, "r²SCAN+rVV10": -5.44, "RPBE": -5.012}, {"member": "Ru", "note": "Its own record lists a doubt.", "PBEsol": -6.164, "r²SCAN+rVV10": -5.619, "RPBE": -4.621}, {"member": "Rh", "note": "Its own record lists a doubt.", "PBEsol": -5.656, "r²SCAN+rVV10": -4.935, "RPBE": -4.097}, {"member": "Pd", "note": "Its own record lists a doubt.", "PBEsol": -4.272, "r²SCAN+rVV10": -4.316, "RPBE": -2.995}, {"member": "Ag", "note": "Its own record lists a doubt.", "PBEsol": -3.349, "r²SCAN+rVV10": -3.511, "RPBE": -2.332}, {"member": "In", "note": "Its own record lists a doubt.", "PBEsol": -4.647, "r²SCAN+rVV10": -4.744, "RPBE": -3.596}, {"member": "Sn", "note": "Its own record lists a doubt.", "PBEsol": -5.927, "r²SCAN+rVV10": -5.889, "RPBE": -4.795}, {"member": "Sb", "note": "Its own record lists a doubt.", "PBEsol": -5.631, "r²SCAN+rVV10": -5.424, "RPBE": -4.419}, {"member": "Hf", "note": "Its own record lists a doubt, and the adatom is only metastable on the surface.", "PBEsol": -9.815, "r²SCAN+rVV10": -9.638, "RPBE": -8.386}, {"member": "Ta", "note": "Its own record lists a doubt, and the adatom is only metastable on the surface.", "PBEsol": -10.042, "r²SCAN+rVV10": -9.557, "RPBE": -8.472}, {"member": "W", "note": "Its own record lists a doubt, and the adatom is only metastable on the surface.", "PBEsol": -8.354, "r²SCAN+rVV10": -7.536, "RPBE": -6.836}, {"member": "Ir", "note": "Its own record lists a doubt.", "PBEsol": -6.657, "r²SCAN+rVV10": -5.943, "RPBE": -4.956}, {"member": "Pt", "note": "Its own record lists a doubt.", "PBEsol": -5.833, "r²SCAN+rVV10": -5.567, "RPBE": -4.355}, {"member": "Au", "note": "Its own record lists a doubt.", "PBEsol": -3.795, "r²SCAN+rVV10": -3.902, "RPBE": -2.583}, {"member": "Bi", "note": "Its own record lists a doubt.", "PBEsol": -5.28, "r²SCAN+rVV10": -5.015, "RPBE": -4.088}], "agreement": {"margin": 0.02, "all methods": {"on_each_member's_sign": {"agree": 26, "disagree": 0}, "on_each_pair's_order": {"agree": 302, "disagree": 20, "too_close_to_tell": 3}}, "r²SCAN+rVV10 against PBEsol": {"on_each_member's_sign": {"agree": 26, "disagree": 0}, "on_each_pair's_order": {"agree": 310, "disagree": 13, "too_close_to_tell": 2}, "mean_difference": 0.304, "mean_absolute_difference_as_percent_of_the_mean_size": 6.0, "mean_absolute_difference_in_changes_between_members_as_percent_of_their_mean_size": 18.9}, "RPBE against PBEsol": {"on_each_member's_sign": {"agree": 26, "disagree": 0}, "on_each_pair's_order": {"agree": 309, "disagree": 14, "too_close_to_tell": 2}, "mean_difference": 1.27, "mean_absolute_difference_as_percent_of_the_mean_size": 20.8, "mean_absolute_difference_in_changes_between_members_as_percent_of_their_mean_size": 12.9}}}]}